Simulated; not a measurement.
{"formula": "BaRhBiSb", "space_group": "Cmcm", "property": "optical response and colour of a metal", "method": {"name": "r²SCAN+rVV10", "program": "dft", "known_error": "In our tests on 21 metals, its reflectance near 633 nm missed the measured one by 4 percentage points in the median, but by 19 to 28 in copper, TiN and AuAl₂, and in an earlier test by 38 in VN."}, "notes": ["The spectrum is that of independent particles, without local fields or spin–orbit coupling. The free electrons' damping isn't calculated, but taken as 0.1 eV. The transitions between bands are smeared by 0.1 eV, and their lifetimes, which would smooth peaks and dips, are left out.", "A reflectance is a flat surface's at normal incidence, and the colour is that of its mirror reflection in daylight. They and ε are means over polarisations. The film is free-standing and has that mean ε, and the sunlight is AM1.5G. The sphere is far smaller than the wavelength, and a value for a range is a mean over photon energy. The dip is the lowest clear local minimum from 390 to 750 nm, and its place is only rough.", "The lowest plasmon is taken as the first energy at which ε₁ rises through zero with an ε₂ under 2, or under 5 if that zero is sharp. The strongest peak of energy loss can lie far higher. Over 8 eV ε₁ often grazes zero, so the plasmon can be many eV wide, and another zero could have counted. Its energy hasn't been tested against measurement."], "structure": {"cell": {"a": 4.91, "b": 18.751, "c": 4.921}, "sites": [["Ba", "4c", 0, 0.1049, 0.25], ["Rh", "4c", 0, 0.3176, 0.25], ["Bi", "4c", 0, 0.7492, 0.25], ["Sb", "4c", 0, 0.4539, 0.25]], "relaxed_in": "r²SCAN+rVV10", "starting_structure": "a calculated one from the Open Quantum Materials Database"}, "values": {"unscreened_plasma_energy_of_free_electrons_eV": 3.1, "least_unscreened_plasma_energy_over_polarisations_eV": 2.07, "polarisation_of_plasmon_and_onset": "along a", "lowest_plasmon_eV": 11.61, "interband_onset_eV": null, "reflectance_percent": {"450 nm": 38, "550 nm": 46, "633 nm": 48, "650 nm": 49}, "permittivity_at_633_nm": {"ε1": -1.1, "ε2": 14}, "dip_in_reflectance": {"wavelength_nm": 390, "reflectance_percent": 35}, "interband_ε2": {"0.5 eV": 57, "0.75 eV": 40, "1 eV": 24, "1.25 eV": 19, "1.5 eV": 17, "2 eV": 14, "3 eV": 8.0, "5 eV": 8.0}, "plasmonic_quality_−ε1/ε2_at_633_nm": 0.08, "colour_CIELAB": {"L*": 73, "a*": 1, "b*": 9, "C*": 9}, "sunlight_absorbed_by_an_opaque_piece_percent": 48, "daylight_through_a_10_nm_film_percent": 36, "width_of_hyperbolic_range_eV": 0.0, "absorption_of_a_small_sphere_in_water_um2_per_um3": {"400 to 700 nm": 21, "700 to 1350 nm": 8.3}, "mean_interband_ε2_from_800_to_2500_nm": 28}, "ground_state": {"method": "r²SCAN+rVV10", "program": "dft", "energy_above_hull_meV_per_atom": 69, "magnetic_order": "none"}, "notes_on_the_results": {"notes": ["The free electrons' plasma energy is 3.10 eV (3.9 along a, 2.1 along b and 3.1 along c). The plasmon is given for light polarised along a, where the crystal conducts best. That polarisation's ε₁ first rises through zero at 1.89 eV, but with an ε₂ of 8.3 that is too damped to count as a plasmon. The lowest zero that is sharp, or has little loss, is the plasmon at 11.61 eV.", "For light polarised along a, the ε₂ of the transitions between bands is already over 1 at 0.3 eV, the lowest energy that is looked at, so no onset is given. A clear window, in which it stays under 1 just above the plasmon, is looked for only where the plasmon lies under 5 eV.", "At 633 nm, by axis, ε is 0.23 + 8.2i along a, −0.28 + 18i along b and −3.4 + 16i along c. Depending on the polarisation, it reflects 38% along a, 52% along b and 54% along c, a contrast of 16 points.", "The absorption of a small sphere of it in water has no strong, clear peak between 0.5 and 5 eV, but rises to 59 μm² per μm³ by 5 eV. The sphere's plasmon needs ε₁ near −3.5 and a small ε₂.", "From 1.89 eV to 3.39 eV, ε₁ is negative for one polarisation and positive for another, and that is the widest of several such stretches. But to count as hyperbolic it has to be larger in size than ε₂ in both, and no such range is 0.05 eV wide. Within that stretch it comes nearest at 2.33 eV, where ε is 1.6 + 5.8i along a, −2.9 + 15i along b and −3.0 + 11i along c."]}, "run_times": {"this_property": ["r²SCAN+rVV10 single point with independent-particle optics (8 atoms, 280 k-points, 140-point k-mesh for the optics, 140 bands, k·p interpolation between the k-points): 3.7 min on 4 vCPUs (Intel Xeon)."]}}